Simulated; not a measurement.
{"material": "Fm-3m Yb(111) on P6₃/mmc Hf₃Al₃C₅(0001)", "family": "joints between two conductors", "design": {"substrate": "Hf3Al3C5", "film": "Yb", "fit": 1}, "method": "One abrupt interface between two stoichiometric slabs in vacuum, at 0 K, with the film strained to the substrate. Indices are on the axes of each space group's standard setting. Each crystal was relaxed beforehand in r²SCAN+rVV10 in VASP. The learned potential PET-MAD ranked its faces and endings, and with D3 chose the arrangement, and but for magnetic metals and some other magnets set the film's thinning and inner displacements and each slab's far face, which DFT holds as they are. r²SCAN+rVV10 in our DFT code (PAW, 480 eV, dipole correction) relaxed up to 6 Å on each side of the interface, and the same atoms of each slab alone, for up to three pairs of endings. The values are those of the pair with the highest work of separation less the cost of its two cuts, which is the potential's less what the bare slabs gain in DFT.", "check_against_measurements": {"summary": "The works were compared with published values for 30 pairs. The 6 pairs of solid elements, whose values rest on estimated surface energies, were 0.27 J/m² off (root mean square), but the 24 of a metal on a carbide, nitride or boride, mostly measured as liquid drops and then raised by 28% (the median by which the solid metals' calculated surface energies exceed their liquids' measured surface tensions), were 1.3 J/m² too high on average, and their differences hardly beat predicting none (1.15 against 1.26 J/m²). The work functions of 41 faces, nearly all of elements, were 0.31 eV off, and 0.11 eV too low on average. Works between other compounds, and the distance, are unchecked. About a fifth of the library was added after this comparison: most of its magnets, ordered alloys and semimetals, every crystal of over 24 atoms, and those with Pr, Nd or a noble gas.", "properties": {"work of separation": {"bar": "missed, with an error in a change of 1.18 J/m², against a bar of 0.45 and 1.44 for predicting no change", "least_change_taken_as_resolved": "1.45 J/m²"}, "contact potential": {"bar": "missed, with an error in a change of 0.41 eV, against a bar of 0.30 and 0.82 for predicting no change", "least_change_taken_as_resolved": "0.45 eV"}}}, "warnings": ["Nothing tests how far the two crystals would react in time, or whether this interface could be grown. Other faces, endings or oxygen contents can give very different values."], "caution": "Some of these results are doubtful; see the notes after them.", "substrate": {"formula": "Hf3Al3C5", "space_group": "P6_3/mmc", "lattice_lengths_A": [3.312, 3.312, 27.327], "face": "(0001)", "cells_in_the_ending": 1, "outer_planes_before_relaxing": "Al, C at 0.7 Å, Hf at 2.2 Å", "on_the_relaxed_bare_face": "each element's outermost atom lies at a depth of 0.0 Å for Al, 0.6 Å for C and 2.2 Å for Hf", "bare_work_function_eV": 3.28}, "film": {"formula": "Yb", "space_group": "Fm-3m", "lattice_lengths_A": [5.35, 5.35, 5.35], "face": "(111)", "cells_in_the_ending": 1, "outer_planes_before_relaxing": "Yb, Yb at 3.1 Å", "note": "The lattice lengths are the unstrained crystal's, and the bare levels the strained film's.", "bare_work_function_eV": 2.77}, "fit": "3 cells of Yb(111) on 4 of Hf₃Al₃C₅(0001), with [11-2] along [11-20], in 38.0 Å² and 56 atoms; the film is strained by +1.1% and +1.1% in the plane and −0.3% along its normal", "values": {"work_of_separation_J_per_m2": 2.03, "shortest_distance_across_A": 2.94, "contact_potential_eV": -0.5}, "standard_errors": {}, "definitions": {"work_of_separation_J_per_m2": "The energy to part the interface into two relaxed slabs, with the film still strained.", "shortest_distance_across_A": "The shortest distance between an atom of the substrate and one of the film.", "contact_potential_eV": "The film's work function less the substrate's, on the bare faces that join."}, "search": ["the learned potential PET-MAD, with D3's dispersion, relaxed 32 placings of 2 pairs of endings, and has a work of separation of 1.73 J/m² for this one", "Hf₃Al₃C₅ ends, before relaxing and in one cell of its face, in Al, C at 0.7 Å, Hf at 2.2 Å", "the potential has no spin, and was given Ca in place of Yb"], "other_endings": ["in the same DFT with Hf₃Al₃C₅ ending in AlC, Al at 2.0 Å, C at 2.7 Å, which ranks 0.22 J/m² behind: contact potential −1.53 eV and work of separation 1.85 J/m², with a bare work function of 4.30 eV for Hf₃Al₃C₅ and Yb–C nearest across (its joined cell's furthest atom, of Yb, moved 0.45 Å)"], "bonding": "shortest distance across 2.94 Å (Yb–Al, the film's atom first); contacts within 1.17 times their covalent radii and 0.7 Å of both atoms' shortest: Yb–Al 21.0 per nm² at 2.94–3.54 Å", "structure": {"cell_A": [[6.625, 0.0, 0.0], [-3.312, 5.737, 0.0], [0.0, 0.0, 38.4]], "symbols": "Al C Al C Hf C Hf C Hf C Al Al C Al C Hf C Hf C Hf C Al Al C Al C Hf C Hf C Hf C Al Al C Al C Hf C Hf C Hf C Al Yb Yb Yb Yb Yb Yb Yb Yb Yb Yb Yb Yb", "substrate_atoms": 44, "positions_from_the_learned_potential_A": [[3.31, 5.73, 7.01], [1.65, 0.95, 7.23], [1.66, 0.96, 9.19], [0.0, 0.0, 10.1], [-0.0, 1.91, 11.49], [1.66, 0.96, 12.78], [0.0, 0.0, 14.12], [0.0, 1.91, 15.47], [1.65, 0.95, 16.75], [-3.27, 5.7, 18.18], [-0.05, 1.84, 19.05], [4.97, 2.87, 7.01], [-0.0, 3.82, 7.23], [0.0, 3.83, 9.19], [-1.66, 2.87, 10.1], [-1.66, 4.78, 11.49], [0.0, 3.82, 12.78], [-1.66, 2.87, 14.13], [-1.66, 4.78, 15.47], [0.01, 3.81, 16.76], [4.96, 2.85, 18.15], [-1.58, 4.75, 18.97], [-0.0, 5.73, 7.01], [4.97, 0.95, 7.23], [4.97, 0.96, 9.19], [3.31, 0.0, 10.1], [3.31, 1.91, 11.49], [4.97, 0.96, 12.78], [-0.0, 5.73, 14.13], [3.31, 1.91, 15.47], [4.96, 0.96, 16.76], [3.33, 0.03, 18.17], [3.26, 1.97, 19.0], [1.65, 2.87, 7.01], [3.31, 3.82, 7.23], [3.31, 3.83, 9.19], [1.66, 2.87, 10.1], [1.66, 4.78, 11.49], [3.31, 3.82, 12.78], [1.66, 2.87, 14.12], [1.66, 4.78, 15.47], [3.31, 3.83, 16.75], [1.6, 2.89, 18.22], [1.68, 4.83, 19.07], [0.76, 3.01, 31.39], [-1.44, 3.0, 28.24], [-0.33, 1.11, 25.06], [0.94, 3.17, 21.68], [-2.55, 4.92, 31.39], [1.87, 4.92, 28.24], [2.96, 3.03, 25.0], [-2.66, 5.19, 21.78], [4.07, 1.09, 31.39], [1.87, 1.09, 28.24], [-0.33, 4.92, 24.98], [4.27, 1.17, 21.81]], "relaxed_positions_A": [[3.31, 5.73, 7.01], [1.65, 0.95, 7.23], [1.66, 0.96, 9.19], [0.0, 0.0, 10.1], [-0.0, 1.91, 11.49], [1.66, 0.96, 12.78], [-0.0, 0.0, 14.12], [0.0, 1.91, 15.48], [1.65, 0.95, 16.74], [-3.26, 5.69, 18.23], [-0.06, 1.82, 19.06], [4.97, 2.87, 7.01], [-0.0, 3.82, 7.23], [0.0, 3.83, 9.19], [-1.66, 2.87, 10.1], [-1.66, 4.78, 11.49], [0.0, 3.82, 12.78], [-1.65, 2.87, 14.12], [-1.66, 4.78, 15.48], [0.02, 3.81, 16.75], [4.95, 2.84, 18.19], [-1.54, 4.74, 18.98], [-0.0, 5.73, 7.01], [4.97, 0.95, 7.23], [4.97, 0.96, 9.19], [3.31, 0.0, 10.1], [3.31, 1.91, 11.49], [4.97, 0.96, 12.78], [-0.0, 5.73, 14.12], [3.31, 1.91, 15.48], [4.95, 0.96, 16.75], [3.34, 0.05, 18.2], [3.22, 1.99, 19.01], [1.65, 2.87, 7.01], [3.31, 3.82, 7.23], [3.31, 3.83, 9.19], [1.66, 2.87, 10.1], [1.66, 4.78, 11.49], [3.31, 3.82, 12.78], [1.66, 2.87, 14.12], [1.66, 4.78, 15.48], [3.32, 3.84, 16.74], [1.58, 2.89, 18.24], [1.68, 4.82, 19.08], [0.8, 3.15, 30.71], [-1.4, 3.15, 27.56], [-0.3, 1.24, 24.66], [0.87, 3.16, 21.61], [-2.51, 5.06, 30.71], [1.91, 5.06, 27.56], [3.02, 3.14, 24.6], [-2.78, 5.2, 21.61], [4.12, 1.24, 30.71], [1.91, 1.24, 27.56], [-0.32, 5.05, 24.59], [4.25, 1.14, 21.65]], "largest_force_eV_per_A": 0.029}, "notes_on_the_results": {"warnings": ["Hf₃Al₃C₅ has few states at its Fermi level, which its faces, strain or doping can therefore move, and it's calculated without spin–orbit coupling."]}, "run_times": ["structure search with the learned potential PET-MAD and D3 (56 atoms): 119 s on 16 vCPUs (Intel Xeon).", "r²SCAN+rVV10 relaxation of a slab in our DFT code, 3 runs (12 to 56 atoms): 221 to 2,272 s each on 16 vCPUs (Intel Xeon).", "r²SCAN+rVV10 single point of a slab in our DFT code, 3 runs (12 to 56 atoms): 241 to 3,159 s each on 16 vCPUs (Intel Xeon).", "r²SCAN+rVV10 relaxation of a slab in our DFT code, 2 runs (44 atoms): 46 to 90 s each on 16 vCPUs (Intel Xeon).", "r²SCAN+rVV10 single point of a slab in our DFT code, 2 runs (44 atoms): 125 to 196 s each on 16 vCPUs (Intel Xeon)."]}